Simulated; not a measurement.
{"formula": "Cs4IBr3", "space_group": "Cmmm", "property": "refractive index and optical absorption", "method": {"name": "r²SCAN+rVV10 by independent particles, moved to HSE06's gap, without excitons, local fields, phonons or spin–orbit coupling", "program": "dft", "known_error": "In our tests on 54 crystals with direct gaps over 1.2 eV, it missed the refractive index measured below the gap by 3% on average, while Abbe numbers were about a quarter too high, and absorption near the edge was often only half the measured."}, "notes": ["If p, d or f levels of I form a band edge, spin–orbit coupling mixes them, which can brighten a weak or forbidden transition, though not one that parity forbids, and can shrink the spread between polarisations.", "The onsets rest on HSE06's gap, which is too narrow in such halides, and leave out excitons, which lower a real edge and so take back part of that error. In our tests on five, that gap lay from 1.5 eV under the measured edge of absorption to 0.3 above it.", "The remaining notes are on the crystal's structure and ground state.", "The gap of a halide in r²SCAN+rVV10 is typically 25 to 35% too narrow, by our tests.", "With spin–orbit coupling a gap in r²SCAN+rVV10 is usually too narrow, so it needn't be nearer the real one than the gap without."], "caution": "Some of these results are doubtful; see the notes after them.", "structure": {"cell": {"a": 10.378, "b": 14.681, "c": 5.19}, "sites": [["Cs", "4g", 0.2378, 0, 0], ["Cs", "4j", 0, 0.2441, 0.5], ["I", "2c", 0.5, 0, 0.5], ["Br", "2d", 0, 0, 0.5], ["Br", "4e", 0.25, 0.25, 0]], "relaxed_in": "r²SCAN+rVV10", "starting_structure": "a calculated one from the Alexandria database"}, "values": {"refractive_index_at_long_wavelengths": 1.64, "electronic_permittivity": 2.7, "refractive_index_at_589_nm": 1.67, "birefringence_at_long_wavelengths": 0.001, "birefringence_at_589_nm": 0.001, "abbe_number": 33, "onset_of_direct_absorption_at_1_per_μm_eV": 5.23, "onset_above_band_gap_eV": 0.12, "onset_of_direct_absorption_at_10_per_μm_eV": 5.78, "direct_absorption_at_589_nm_per_μm": 0, "efficiency_of_an_ideal_solar_cell_0.5_μm_thick_by_direct_absorption_percent": 0.0}, "ground_state": {"method": "r²SCAN+rVV10", "program": "dft", "energy_above_hull_meV_per_atom": 48, "magnetic_order": "none"}, "notes_on_the_results": {"notes": ["Every transition is moved up by 0.60 eV, which makes the least direct gap 5.11 eV, as in HSE06. That is also its band gap.", "The transition across r²SCAN+rVV10's least direct gap, at Γ, is weak: its Kane energy 2|p|²/m is 0.96 eV, as a mean over polarisations (0.00 along a, 0.00 along b and 2.9 along c). The first transition at that point whose mean Kane energy is 1 eV or more lies 0.11 eV higher.", "Some polarisation reaches 1 per μm at 5.16 eV, and at 5.24 eV all of them do, a spread of 0.09 eV. By axis, it is first reached at 5.24 eV along a, 5.24 eV along b and 5.16 eV along c.", "Up to 12 eV, the mean ε₂, smoothed by 0.1 eV, has peaks of 3.0 at 7.5 eV and 3.8 at 9.0 eV.", "Spin–orbit coupling, which is left out, narrows the least direct gap by 0.28 eV, and may move the onsets by as much."]}, "run_times": {"this_property": ["HSE06 single point (8 atoms, 16 k-points): 13 s on 16 vCPUs (AMD EPYC).", "r²SCAN+rVV10 single point with independent-particle optics (8 atoms, 54 k-points, 102 bands, k·p interpolation between the k-points): 35 s on 4 vCPUs (AMD EPYC).", "r²SCAN+rVV10 single point with independent-particle optics (8 atoms, 54 k-points, 1 k-point for the optics, 33 empty bands): 21 s on 4 vCPUs (AMD EPYC).", "Together these used 7.2 vCPU-minutes."]}}